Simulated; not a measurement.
{"material": "amorphous Si₆₄P₂₃Al₁₃ oxide", "family": "silicate glasses and oxynitrides", "design": {"base": "Si", "second": "P", "second_percent": 23, "third": "Al", "third_percent": 13, "fourth": null, "fourth_percent": 0, "nitrogen": 0}, "nominal_atomic_percent": {"Al": 4.26, "O": 67.21, "P": 7.54, "Si": 20.98}, "method": "One cell of this glass, which learned potentials quenched from the melt and DFT then relaxed. One cell's values scatter about the glass's. Springs kept the hot anions from pairing. So fast a quench leaves more disorder than a real glass has, and the composition may really crystallise or unmix. VASP then calculated the cells in r²SCAN+rVV10 at one k-point, without spin. A cell counts as relaxed if no force is over 0.15 eV/Å. A learned potential proposes how the ions follow a strain or a field, and directions in which it slides are pinned. That can leave one cell's modulus a fifth too high. The moduli are Voigt's averages, an upper bound. Neighbours are counted within 1.32 times the cation's usual distance to its three nearest anions, and their means are over the cations. The mean bond length averages each kind of bond's median. The formation energy is from the elements' crystals and molecules, whose runs had their own cutoff and k-meshes, with no correction. The electrons' responses are plain r²SCAN's. The spectrum is of independent electrons on a finer mesh, with the empty bands raised by HSE06's shift. Tauc's line is fitted where α is 30,000 to 200,000 per cm, and no gap is given where it ends well below the cells' lowest transitions. The index is at 633 nm, from ε∞ in a finite field, with that spectrum's dispersion.", "check_against_measurements": {"summary": "Against measurements on dense films and bulk glasses of oxides and oxynitrides, this method's mean error, and its root-mean-square error in a change, were: density 1% low and 5% (45 cases); Young's modulus 18% low and 21% (29 cases); index 1% high and 3% (34 cases); dielectric constant κ 3% low and 37% (76 cases); Tauc gap 13% low and 23% (31 cases, and 1 with no value). Over amorphous materials of all sorts, they were 1% high and 2% for 50 bond lengths, and 1% high and 13% for 53 coordination numbers. No formation energy or thermal conductivity was compared.", "properties": {"density": {"bar": "met", "least_change_taken_as_resolved": "12%"}, "Young's modulus": {"bar": "missed, with an error in a change of 21% (23% among films), against a bar of 11% and 64% for predicting no change", "least_change_taken_as_resolved": "26%"}, "refractive index": {"bar": "missed, with an error in a change of 4.1% among films, against a bar of 3.5% and 19% for predicting no change", "least_change_taken_as_resolved": "7%"}, "dielectric constant κ": {"bar": "missed, with an error in a change of 37% (45% among films), against a bar of 15% and 90% for predicting no change", "least_change_taken_as_resolved": "57%"}, "Tauc gap": {"bar": "missed, with an error in a change of 23%, against a bar of 9% and 39% for predicting no change", "least_change_taken_as_resolved": "26%"}, "mean bond length": {"bar": "missed, with an error in a change of 2.7% among films, against a bar of 2% and 22% for predicting no change", "least_change_taken_as_resolved": "4%"}, "mean coordination number": {"bar": "missed, with an error in a change of 13% (15% among films), against a bar of 10% and 69% for predicting no change", "least_change_taken_as_resolved": "17%"}}}, "atoms_in_the_cell": {"Al": 4, "O": 68, "P": 8, "Si": 21}, "density_g_per_cm3": 2.458, "youngs_modulus_gpa": 62.603, "mean_coordination": 4.03, "mean_bond_length_angstrom": 1.62, "formation_energy_ev_per_atom": -2.795, "static_dielectric_constant": 4.429, "refractive_index": 1.511, "tauc_gap_ev": 7.178, "bulk_modulus_gpa": 40.177, "shear_modulus_gpa": 25.237, "electronic_dielectric_constant": 2.258, "hse06_gap_between_levels_at_gamma_ev": 5.391, "failures": [], "structure_from_the_learned_potential": {"cubic_cell_side_angstrom": 11.097, "positions_angstrom": {"Al": [[1.393, 0.122, 8.59], [1.379, 5.541, 3.143], [7.262, 5.333, 6.389], [7.782, 2.802, 4.361]], "O": [[8.754, 4.536, 10.046], [4.922, 7.106, 0.572], [7.817, 9.009, 1.551], [1.19, 9.031, 1.081], [10.547, 8.598, 8.619], [3.406, 0.337, 1.571], [10.318, 3.825, 8.253], [3.556, 4.625, 6.188], [10.524, 9.108, 3.068], [10.011, 2.643, 1.475], [2.482, 2.149, 3.104], [0.475, 2.966, 10.375], [6.4, 5.2, 10.464], [10.593, 10.18, 5.37], [8.411, 8.609, 7.198], [6.52, 2.465, 3.064], [6.349, 10.91, 5.65], [4.632, 6.829, 9.135], [5.886, 1.99, 0.634], [0.518, 6.868, 2.457], [4.288, 10.994, 7.181], [7.873, 1.94, 9.688], [1.726, 0.187, 4.619], [4.955, 3.951, 1.866], [1.352, 7.645, 10.028], [7.357, 3.866, 1.216], [5.439, 9.6, 1.176], [1.217, 8.73, 4.862], [8.548, 5.463, 7.697], [5.796, 5.796, 7.242], [4.289, 6.739, 4.529], [1.198, 10.158, 9.988], [7.584, 6.768, 5.414], [4.212, 2.52, 7.561], [0.25, 1.397, 8.299], [8.324, 1.127, 4.571], [7.789, 6.663, 0.659], [2.831, 0.903, 9.098], [8.207, 8.479, 9.905], [1.86, 5.932, 4.749], [2.673, 5.13, 2.075], [4.207, 0.929, 4.761], [3.589, 8.345, 2.515], [9.952, 7.722, 5.144], [3.825, 4.921, 10.77], [3.248, 8.994, 10.933], [1.568, 10.267, 7.159], [4.244, 9.418, 4.914], [10.003, 8.128, 0.661], [8.991, 10.682, 8.748], [8.986, 3.702, 3.451], [7.274, 3.823, 5.609], [6.793, 10.723, 3.005], [10.082, 0.777, 10.834], [6.033, 8.343, 3.241], [1.83, 3.586, 8.069], [1.073, 1.223, 1.224], [10.406, 6.126, 9.315], [1.062, 6.75, 7.384], [5.411, 0.966, 9.352], [2.254, 2.454, 5.744], [5.682, 8.365, 7.394], [7.455, 11.079, 10.901], [2.937, 2.747, 0.773], [0.204, 4.254, 2.856], [9.423, 5.039, 1.313], [8.154, 9.396, 4.711], [3.599, 7.043, 6.912]], "P": [[9.917, 3.986, 2.302], [6.182, 3.048, 1.733], [9.482, 5.009, 8.777], [10.786, 8.85, 4.569], [1.709, 8.968, 10.723], [5.018, 7.071, 7.607], [6.531, 9.427, 2.249], [2.552, 1.515, 1.652]], "Si": [[9.016, 9.066, 8.6], [0.378, 7.255, 8.649], [2.706, 1.466, 4.575], [6.538, 1.262, 10.411], [4.762, 10.78, 5.668], [3.508, 4.251, 1.098], [4.224, 8.468, 1.033], [7.876, 5.098, 0.233], [8.364, 8.095, 5.683], [7.51, 10.878, 4.554], [3.18, 6.095, 5.625], [1.161, 10.235, 5.667], [0.007, 8.175, 1.817], [8.44, 8.058, 0.339], [10.979, 1.953, 0.383], [5.011, 5.993, 10.46], [4.186, 1.074, 8.303], [8.732, 0.557, 9.995], [0.518, 2.911, 8.725], [4.471, 8.183, 3.894], [2.966, 3.342, 6.923]]}}, "structure_relaxed_by_dft": {"cubic_cell_side_angstrom": 11.117, "positions_angstrom": {"Al": [[1.392, 0.123, 8.609], [1.378, 5.56, 3.142], [7.289, 5.349, 6.409], [7.805, 2.813, 4.371]], "O": [[8.766, 4.547, 10.058], [4.926, 7.124, 0.554], [7.821, 9.018, 1.55], [1.185, 9.061, 1.079], [10.567, 8.613, 8.636], [3.408, 0.332, 1.567], [10.342, 3.849, 8.28], [3.549, 4.645, 6.209], [10.552, 9.132, 3.081], [10.041, 2.652, 1.482], [2.471, 2.13, 3.104], [0.47, 2.968, 10.394], [6.411, 5.211, 10.488], [10.609, 10.19, 5.384], [8.439, 8.628, 7.203], [6.538, 2.491, 3.08], [6.362, 10.924, 5.639], [4.621, 6.794, 9.133], [5.911, 1.983, 0.655], [0.535, 6.899, 2.461], [4.308, 11.027, 7.185], [7.879, 1.943, 9.711], [1.735, 0.176, 4.647], [4.962, 3.94, 1.869], [1.337, 7.666, 10.063], [7.364, 3.869, 1.214], [5.449, 9.618, 1.172], [1.214, 8.736, 4.882], [8.568, 5.478, 7.717], [5.809, 5.819, 7.233], [4.299, 6.753, 4.529], [1.208, 10.175, 10.001], [7.594, 6.785, 5.427], [4.218, 2.532, 7.574], [0.25, 1.401, 8.317], [8.338, 1.134, 4.561], [7.807, 6.672, 0.661], [2.833, 0.906, 9.101], [8.232, 8.493, 9.92], [1.867, 5.954, 4.749], [2.673, 5.119, 2.088], [4.215, 0.923, 4.754], [3.597, 8.361, 2.51], [9.967, 7.738, 5.143], [3.831, 4.917, 10.799], [3.242, 9.006, 10.953], [1.563, 10.277, 7.184], [4.257, 9.431, 4.922], [10.016, 8.15, 0.672], [9.007, 10.701, 8.764], [8.992, 3.711, 3.439], [7.316, 3.832, 5.634], [6.806, 10.736, 2.997], [10.089, 0.776, 10.859], [6.041, 8.362, 3.237], [1.828, 3.585, 8.077], [1.077, 1.22, 1.219], [10.41, 6.147, 9.338], [1.075, 6.749, 7.419], [5.411, 0.983, 9.379], [2.274, 2.459, 5.746], [5.692, 8.378, 7.46], [7.459, 11.087, 10.916], [2.941, 2.74, 0.783], [0.189, 4.286, 2.858], [9.434, 5.039, 1.311], [8.172, 9.415, 4.71], [3.623, 7.07, 6.908]], "P": [[9.932, 3.993, 2.301], [6.199, 3.052, 1.742], [9.498, 5.026, 8.798], [10.806, 8.863, 4.579], [1.706, 8.989, 10.744], [5.027, 7.081, 7.626], [6.54, 9.442, 2.243], [2.552, 1.505, 1.652]], "Si": [[9.035, 9.083, 8.612], [0.379, 7.266, 8.674], [2.711, 1.458, 4.578], [6.545, 1.26, 10.438], [4.774, 10.799, 5.669], [3.513, 4.244, 1.108], [4.232, 8.487, 1.024], [7.894, 5.104, 0.239], [8.38, 8.113, 5.686], [7.526, 10.899, 4.546], [3.186, 6.115, 5.631], [1.16, 10.242, 5.689], [0.007, 8.202, 1.821], [8.454, 8.07, 0.338], [10.996, 1.948, 0.385], [5.016, 5.992, 10.475], [4.196, 1.081, 8.316], [8.74, 0.557, 10.013], [0.515, 2.918, 8.743], [4.479, 8.199, 3.892], [2.969, 3.35, 6.934]]}}, "run_times": ["melt and quench on the learned potential PET-MAD-S 1.6 (with VASP's single points, to correct its pressure), 6 runs (100 to 101 atoms): 6,013 to 10,061 s each on 4 vCPUs (AMD EPYC, Intel Xeon).", "r²SCAN+rVV10 relaxation in VASP, 6 runs (100 to 101 atoms): 260 to 424 s each on 16 vCPUs (AMD EPYC, Intel Xeon).", "r²SCAN response to a field in VASP, 4 runs (100 to 101 atoms): 620 to 3,693 s each on 16 vCPUs (AMD EPYC, Intel Xeon).", "r²SCAN+rVV10 force constants in VASP, 4 runs (100 to 101 atoms): 391 to 942 s each on 16 vCPUs (AMD EPYC).", "r²SCAN+rVV10 elastic constants in VASP, 6 runs (100 to 101 atoms): 615 to 5,719 s each on 16 vCPUs (AMD EPYC, Intel Xeon).", "HSE06 levels in VASP, 4 runs (100 to 101 atoms): 122 to 150 s each on 16 vCPUs (AMD EPYC, Intel Xeon).", "r²SCAN optical spectrum in VASP, 4 runs (100 to 101 atoms): 339 to 977 s each on 16 vCPUs (AMD EPYC, Intel Xeon).", "r²SCAN response to a field in VASP (again, by damped steps, as the Born charges had missed their sum rule), 2 runs (100 to 101 atoms): 1,234 to 1,350 s each on 16 vCPUs (AMD EPYC)."]}